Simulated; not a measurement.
{"formula": "Co2NiPd6", "space_group": "C2/m", "property": "orbital make-up of the electronic states", "method": {"name": "r²SCAN, with Löwdin's projections of the states", "program": "our DFT code", "known_error": "In our tests on 61 crystals, our DFT code and VASP agreed within 0.05 eV on a centre and 1 point on a share nine times in ten, but another choice of orbitals often changes a share by 10 to 60% of itself, and typically moves a centre by 0.1 eV, or by 0.3 for an early metal's d and 0.7 for a metal's p."}, "notes": ["Our DFT code projects the states on free atoms' orbitals, made orthogonal by Löwdin's method, and our own script averages over energy, so counts and shares are approximate.", "A shell's centre is the mean energy of the middle 80% of its filled states, over all its element's atoms, and its marks are the means around their 10% and 90% points. Its count includes its share of the bonds, so a formally empty shell has one too.", "Energies are from the Fermi level, and states are counted down to −12 eV. A shell may have gaps between its marks, so its centre is a mean and needn't be a level. Weight in a distant band can pull a mark far out, and the centre too.", "Densities of states are of both spins, and are converged to about 5%, except beside narrow peaks and in dips. Those at the Fermi level are averaged over about 0.1 eV, so beside a steep edge they take in its tail.", "The rest of the states lies in shells that aren't named, such as most elements' outer s, or in no orbital, as between the atoms. Most metals' empty p shells aren't projected on, so their neighbours' counts and shares take in part of that weight.", "The remaining notes are on the crystal's structure and ground state.", "r²SCAN puts the magnetic metals Cr, Fe and Co too low in energy beside many of their compounds, so one that has been made can seem unstable, most of all where that element is among its competing phases.", "r²SCAN can give a metal moments that are too large, or that the real one lacks, and can choose the wrong order."], "caution": "The crystal's structure or ground state is in some doubt; see the notes after the results.", "structure": {"cell": {"a": 10.87, "b": 3.882, "c": 6.156, "beta": 106.83}, "sites": [["Co", "4i", 0.4433, 0, 0.6538], ["Ni", "2a", 0, 0, 0], ["Pd", "4i", 0.1045, 0, 0.675], ["Pd", "4i", 0.2147, 0, 0.3314], ["Pd", "4i", 0.3453, 0, 0.9973]], "relaxed_in": "r²SCAN", "starting_structure": "a calculated one from the Alexandria database"}, "values": {"filled_shells": {"Co 3d": {"electrons_per_atom": 7.5, "centre_eV": -2.98, "lower_mark_eV": -5.0, "upper_mark_eV": -0.7}, "Ni 3d": {"electrons_per_atom": 8.7, "centre_eV": -2.16, "lower_mark_eV": -4.3, "upper_mark_eV": -0.7}, "Pd 4d": {"electrons_per_atom": 9.3, "centre_eV": -2.96, "lower_mark_eV": -5.0, "upper_mark_eV": -0.9}}, "states_at_the_fermi_level_per_eV_per_atom": 0.75, "mean_states_per_eV_per_atom_in_ranges_from_the_fermi_level": {"−1.5 to 0 eV": 1.45, "−0.3 to 0 eV": 0.77, "0 to 0.3 eV": 0.78, "0 to 1.5 eV": 0.7}, "shares_at_the_fermi_level_percent": {"Pd 4d": 44, "Co 3d": 28, "Ni 3d": 14, "the rest": 14}, "states_at_the_fermi_level_per_eV_per_atom_of_its_element": {"Co 3d": 0.96, "Ni 3d": 0.96, "Pd 4d": 0.5}}, "ground_state": {"method": "r²SCAN", "program": "our DFT code", "energy_above_hull_meV_per_atom": 16, "magnetic_order": "ferromagnetic"}, "notes_on_the_results": {"notes": ["Within 1.5 eV of the Fermi level the density of states, per eV and atom and averaged over about 0.1 eV, is highest (2.05) at −1.05 eV. Within 1.5 eV of the Fermi level it is lowest (0.30) at the upper end of that range.", "The remaining notes are on the crystal's structure and ground state.", "The crystal lies 16 meV per atom above another structure of this formula, one built by analogy with a form of Fe₂NiPd₆, in space group Fmmm."]}, "run_times": {"this_property": ["Our DFT code, r²SCAN single point with density of states (9 atoms, 600 k-points, 3,564-point k-mesh for the density of states, spin-polarised): 1.9 min on 16 vCPUs (AMD EPYC)."]}}